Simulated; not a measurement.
{"title": "The residual resistivity of TaSi2 (C40) with vacancies on sites of Ta, 3.2 for each 100 of all its sites, which is 10% of its Ta sites", "composition, at.%": {"Ta": 31.1, "Si": 68.9}, "the perfect crystal": "TaSi2 (C40), P6_222 (180)", "series": ["The residual resistivity of TaSi2 (C40) with vacancies on sites of Ta", "The residual resistivity of TaSi2 (C40) with defects, about 3 for each 100 of all the crystal's sites", "The residual resistivity of silicides with vacancies on sites of the other element, about 3 for each 100 of all the crystal's sites"], "method": "The Kubo–Greenwood formula, summed by our own script on the levels and velocities of plane-wave PAW DFT in VASP 6.6.1, in r²SCAN, PBEsol and LDA, all on structures that PBEsol relaxed at 400 eV on 2×2×2 k-points. Each method has one self-consistent run on each cell, on 8 other inequivalent k-points, at 400 eV, with a Gaussian smearing of 0.1 eV and the PBE PAW datasets Si and Ta. The runs have no spin, and no moments were tried. A periodic cell conducts perfectly by itself, so each one's conductivity, as a mean over directions, was summed with an added scattering rate η of 0.1 to 0.5 eV (a Lorentzian's half width), and fitted to 1/(ρ + aη) + cη. The result is the cells' mean ρ, and the extrapolation is our own. The atoms are at rest, so it leaves out phonons, as well as grain boundaries, surfaces, spin–orbit coupling and localisation beyond the cell.", "structures found by": "Three supercells of different shapes each had 63 Ta and 126 Si sites. In each, 6 random Ta atoms were taken out. Each cell was shaken and relaxed on the learned potential PET-MAD, and PBEsol then relaxed its atoms and its cell. The disorder is frozen in, and wasn't annealed. We didn't calculate whether the crystal would hold so much, or would hold it in this form, so a real film may instead have other defects, clusters or a second phase.", "our tests": "We compared about 680 of our results with about 3 defects for each 100 sites, in PBEsol, with the dilute limit by another method and program, which they needn't match exactly. In hosts with ample carriers, about 530 defects with no spin gave a median of 0.99 times that limit, with four fifths between 0.78 and 1.22 times, and all between 0.3 and 2.5. Another 70 weak scatterers, whose limit is under 5 µΩ·cm, gave 0.8 to 2.3 times, and 34 that were run with spin 0.2 to 1.9. In semimetals and other hosts with few carriers, 46 gave 0.1 to 3.3 times. That leaves out the cases that we call unresolved and ten whose guests lay in another place, and no larger amount was compared. The functionals share these errors, so their spread is no bound on them.", "lab check": "This method narrowly passed its lab check on crystals. r²SCAN (or PBEsol, for three with moments) was off by a factor of 1.32 on average, where our limit for passing is 1.35, against the measured residual resistivities of 21 crystals with 2 to 26% of vacancies or solutes. It gave 0.6 to 1.3 times the measured value, but 3.5 times for one nitride whose perfect crystal is unstable. It put in the right order all ten pairs that differ only in amount, and whose measured values differ by over 20%. None had interstitials or exchanged atoms, and none was of NiAl, TiN, Ru, Mo, Rh or Ir.", "results": {"r²SCAN": {"the residual resistivity, in µΩ·cm": 141, "the same from each cell alone, µΩ·cm": [133, 117, 174], "the same from η of 0.2 to 0.6 eV, µΩ·cm": 149, "the same for the perfect crystal, which should give zero, µΩ·cm": 5.6, "states at the Fermi level, per eV and atom": 0.26, "the perfect crystal's states there": 0.34}, "PBEsol": {"the residual resistivity, in µΩ·cm": 144, "the same from each cell alone, µΩ·cm": [134, 121, 176], "the same from η of 0.2 to 0.6 eV, µΩ·cm": 151, "the same for the perfect crystal, which should give zero, µΩ·cm": 6.5, "states at the Fermi level, per eV and atom": 0.27, "the perfect crystal's states there": 0.38}, "LDA": {"the residual resistivity, in µΩ·cm": 145, "the same from each cell alone, µΩ·cm": [135, 122, 178], "the same from η of 0.2 to 0.6 eV, µΩ·cm": 153, "the same for the perfect crystal, which should give zero, µΩ·cm": 6.4, "states at the Fermi level, per eV and atom": 0.27, "the perfect crystal's states there": 0.37}}, "the methods' range, as % of their mean": 3, "the resistivity over the number of defects for each 100 of all the sites, µΩ·cm": {"r²SCAN": 44, "PBEsol": 45, "LDA": 46}, "each element's rough share of the states at the Fermi level within the atoms' spheres, in r²SCAN, %": {"Ta": 79, "Si": 21}, "the relaxed cells, in PBEsol": {"density, g/cm³": 8.59, "the perfect crystal's density, g/cm³": 9.16, "swelling over the perfect crystal with as many sites, % by volume (unsure by 0.5 points or more)": -1.1, "the largest principal strain of any cell against the perfect crystal, at equal volumes, % (unsure by up to 2 points)": 0.4, "rms move of the atoms from their sites, Å": 0.07, "shortest and typical distance from an atom of the first element to the nearest of the second, Å": {"Ta–Ta": [3.15, 3.19], "Ta–Si": [2.56, 2.59], "Si–Si": [2.44, 2.54]}}, "the first cell": {"vectors, Å": [[-11.826, 4.107, 0.002], [2.365, 4.1, -13.126], [-7.089, -12.305, -6.564]], "atoms, Å": [["Si", -9.56, -1.41, -16.33], ["Si", -13.02, -0.68, -14.22], ["Si", -12.99, -4.86, -5.57], ["Si", -11.76, -2.7, -16.31], ["Si", -8.27, -3.43, -14.21], ["Si", -13.03, -7.4, -5.54], ["Si", -7.1, -5.43, -9.84], ["Si", -10.8, -4.79, -7.64], ["Si", -8.21, -4.74, -12.04], ["Si", -9.48, -6.88, -9.84], ["Si", -5.85, -7.57, -7.65], ["Si", -8.33, -7.53, -12.04], ["Si", -4.72, -1.33, -16.39], ["Si", -8.4, -0.7, -14.21], ["Si", -8.23, -4.77, -5.46], ["Si", -7.07, -2.83, -16.39], ["Si", -3.62, -3.38, -14.21], ["Si", -8.19, -7.57, -5.39], ["Si", -9.52, -1.32, -9.87], ["Si", -13.07, -0.67, -7.69], ["Si", -10.67, -0.77, -12.12], ["Si", -11.9, -2.89, -9.88], ["Si", -8.27, -3.46, -7.65], ["Si", -10.65, -3.31, -12.13], ["Si", -9.46, -1.31, -3.28], ["Si", -10.71, 3.42, -14.23], ["Si", -10.6, -0.66, -5.47], ["Si", -11.85, -2.8, -3.3], ["Si", -5.89, 0.64, -14.22], ["Si", -10.71, -3.46, -5.47], ["Si", -14.19, -1.33, -9.84], ["Si", -5.99, -4.75, -7.66], ["Si", -3.5, -4.71, -12.0], ["Si", -4.69, -6.91, -9.83], ["Si", -13.08, -3.52, -7.76], ["Si", -15.29, -3.46, -11.91], ["Si", -14.2, -1.32, -3.3], ["Si", -3.56, -0.79, -14.13], ["Si", -3.51, -4.75, -5.46], ["Si", -2.43, -2.82, -16.44], ["Si", -10.6, 0.6, -14.24], ["Si", -15.44, -3.45, -5.47], ["Si", -4.65, -1.41, -9.93], ["Si", -8.35, -0.68, -7.67], ["Si", -5.81, -0.7, -12.03], ["Si", -7.1, -2.82, -9.84], ["Si", -3.48, -3.43, -7.67], ["Si", -5.94, -3.45, -12.04], ["Si", -4.73, -1.31, -3.27], ["Si", -5.96, 3.47, -14.21], ["Si", -5.86, -0.65, -5.48], ["Si", -7.1, -2.83, -3.27], ["Si", -1.14, 0.65, -14.21], ["Si", -5.97, -3.44, -5.47], ["Si", -7.02, 2.84, -9.86], ["Si", -10.68, 3.45, -7.66], ["Si", -8.21, 3.43, -12.04], ["Si", -9.44, 1.3, -9.86], ["Si", -5.85, 0.65, -7.67], ["Si", -8.31, 0.64, -12.03], ["Si", -7.08, 2.81, -3.28], ["Si", -10.65, 3.46, -1.07], ["Si", -8.2, 3.45, -5.47], ["Si", -9.45, 1.31, -3.28], ["Si", -5.86, 0.65, -1.09], ["Si", -8.32, 0.65, -5.48], ["Si", -11.83, 2.8, -9.86], ["Si", -3.61, -0.67, -7.67], ["Si", -1.17, -0.69, -12.04], ["Si", -2.45, -2.71, -9.94], ["Si", -10.59, 0.66, -7.67], ["Si", -13.12, 0.68, -12.06], ["Si", -11.8, 2.81, -3.27], ["Si", -3.6, -0.66, -1.09], ["Si", -1.12, -0.66, -5.47], ["Si", -2.36, -2.79, -3.27], ["Si", -8.21, 4.76, -14.21], ["Si", -13.06, 0.64, -5.47], ["Si", -2.42, 2.83, -9.82], ["Si", -5.81, 3.49, -7.75], ["Si", -3.62, 3.46, -11.94], ["Si", -4.73, 1.33, -9.84], ["Si", -1.12, 0.65, -7.65], ["Si", -3.6, 0.61, -12.02], ["Si", -9.45, -9.5, -9.84], ["Si", -13.04, -8.77, -7.67], ["Si", -10.59, -8.82, -12.05], ["Si", -4.74, 1.32, -3.28], ["Si", -1.11, 0.66, -1.1], ["Si", -3.6, 0.65, -5.46], ["Si", -11.81, -5.41, -16.42], ["Si", -15.38, -4.71, -14.2], ["Si", -12.94, -4.74, -18.59], ["Si", -7.01, 5.38, -9.82], ["Si", -10.71, -7.53, -14.32], ["Si", -5.81, 4.75, -11.93], ["Si", -11.93, -5.46, -9.78], ["Si", -15.32, -4.73, -7.68], ["Si", -13.08, -4.73, -11.91], ["Si", -14.1, -6.8, -9.81], ["Si", -10.6, -7.52, -7.65], ["Si", -13.05, -7.55, -12.05], ["Si", -9.42, 6.93, -9.83], ["Si", -8.32, -8.86, -14.21], ["Si", 1.25, 3.44, -12.02], ["Si", 0.0, 1.32, -9.84], ["Si", -8.21, 4.77, -7.66], ["Si", -10.71, 4.73, -12.03], ["Si", -16.44, -5.37, -9.83], ["Si", -8.34, -8.83, -7.65], ["Si", -5.84, -8.86, -12.03], ["Si", -7.06, -10.97, -9.85], ["Si", -15.23, -7.46, -7.65], ["Si", -10.68, 4.76, -5.46], ["Si", -14.25, -1.26, -16.35], ["Si", -5.86, -4.73, -14.3], ["Si", -5.98, -8.84, -5.38], ["Si", -4.73, -6.84, -16.39], ["Si", -12.89, -3.42, -14.19], ["Si", -15.41, -3.42, -18.59], ["Si", -7.06, -5.4, -16.43], ["Si", -10.7, -4.7, -14.23], ["Si", -8.22, -4.74, -18.61], ["Si", -9.49, -6.91, -16.43], ["Si", -5.85, -7.54, -14.21], ["Si", -1.22, 4.76, -12.03], ["Ta", -15.42, -6.13, -5.42], ["Ta", -9.44, -4.11, -16.44], ["Ta", -10.64, -6.11, -12.04], ["Ta", -8.28, -6.16, -7.65], ["Ta", -7.07, -8.2, -9.85], ["Ta", -10.61, -6.15, -5.43], ["Ta", -5.94, -2.04, -14.22], ["Ta", -13.03, -2.01, -12.02], ["Ta", -10.69, -2.07, -7.67], ["Ta", -9.52, -4.12, -9.84], ["Ta", -13.02, -2.08, -5.5], ["Ta", -8.29, 2.03, -14.23], ["Ta", -7.12, -0.02, -16.4], ["Ta", -5.89, -6.16, -12.02], ["Ta", -3.55, -6.14, -7.63], ["Ta", -5.92, -6.13, -5.5], ["Ta", -1.21, -2.06, -14.26], ["Ta", -11.85, 0.02, -16.44], ["Ta", -8.27, -2.05, -12.0], ["Ta", -5.92, -2.05, -7.67], ["Ta", -4.75, -4.11, -9.81], ["Ta", -8.29, -2.05, -5.47], ["Ta", -3.54, 2.04, -14.2], ["Ta", -4.74, -4.09, -3.27], ["Ta", -10.65, 2.02, -12.04], ["Ta", -8.24, 2.05, -7.68], ["Ta", -7.09, -0.04, -9.85], ["Ta", -10.63, 2.05, -5.47], ["Ta", -8.26, 2.07, -1.08], ["Ta", -7.09, -0.01, -3.29], ["Ta", -13.0, 2.05, -7.66], ["Ta", -11.84, 0.04, -9.87], ["Ta", -3.54, -2.05, -5.46], ["Ta", -10.63, 6.15, -14.21], ["Ta", -11.82, 0.01, -3.28], ["Ta", -5.9, 2.02, -12.06], ["Ta", -3.54, 2.04, -7.63], ["Ta", -2.35, 0.01, -9.83], ["Ta", -5.91, 2.06, -5.49], ["Ta", -10.63, -10.26, -7.66], ["Ta", -2.35, 0.0, -3.28], ["Ta", -8.25, 6.15, -12.01], ["Ta", -12.99, -6.1, -14.19], ["Ta", -15.36, -6.17, -12.05], ["Ta", -11.81, -8.19, -9.86], ["Ta", -1.2, 2.06, -12.02], ["Ta", -10.62, 6.16, -7.66], ["Ta", -9.42, 4.11, -9.85], ["Ta", -1.18, 2.05, -5.46], ["Ta", -17.7, -6.14, -7.67], ["Ta", -9.44, 4.12, -3.26], ["Ta", -5.9, -6.17, -18.62], ["Ta", -3.57, -6.14, -14.16], ["Ta", -14.16, -4.06, -16.41], ["Ta", -10.62, -6.1, -18.64], ["Ta", -8.28, -6.15, -14.24], ["Ta", -7.1, -8.22, -16.4]]}, "run_times": ["relaxations with the learned potential PET-MAD, and not DFT, 4 runs (183 to 189 atoms): 23 to 25 s each on 4 vCPUs (AMD EPYC, Intel Xeon).", "PBEsol relaxation, in VASP, 4 runs (183 to 189 atoms): 572 to 1,041 s each on 32 vCPUs (AMD EPYC).", "r²SCAN single point with optical matrix elements, in VASP, 6 runs (183 to 189 atoms): 1,041 to 1,421 s each on 32 vCPUs (AMD EPYC, Intel Xeon).", "PBEsol single point with optical matrix elements, in VASP, 6 runs (183 to 189 atoms): 585 to 1,079 s each on 32 vCPUs (AMD EPYC, Intel Xeon).", "LDA single point with optical matrix elements, in VASP, 6 runs (183 to 189 atoms): 463 to 1,796 s each on 32 vCPUs (AMD EPYC)."]}